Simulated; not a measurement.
{"material": "amorphous Si₅₂La₂₅Ba₂₃ oxide", "nominal_atomic_percent": {"Ba": 8.7, "La": 9.45, "O": 62.19, "Si": 19.66}, "how_its_cells_were_made": "The learned potential PET-MAD-S 1.6 cooled 6 melts of about 102 atoms (starting temperature 3700 to 4400 K) at 82 to 96 K/ps, with its pressure corrected to DFT's, to 45% of their starting temperature, and then to 300 K in a few ps. VASP, in r²SCAN+rVV10 without spin, then relaxed each glass's atoms and volume at 0 K. Springs kept the hot anions from pairing. So fast a quench leaves more disorder than a real glass has, and the composition may really crystallise or unmix.", "cell": "Number 4 of 6. One cell's values scatter about the glass's.", "atoms_in_the_cell": {"Ba": 9, "La": 8, "O": 61, "Si": 20}, "structure": {"method": "A learned potential's quench, last relaxed in r²SCAN+rVV10 by our DFT code.", "cubic_cell_side_angstrom": 11.719, "positions_angstrom": {"Ba": [[4.95, 9.67, 7.85], [3.96, 8.79, 4.14], [2.24, 11.02, 0.62], [9.65, 7.91, 8.42], [1.75, 11.52, 6.27], [5.26, 2.31, 6.41], [10.63, 2.31, 1.03], [7.3, 10.89, 4.85], [5.11, 5.39, 2.85]], "La": [[9.3, 4.47, 6.71], [6.04, 5.9, 8.47], [1.3, 6.01, 3.77], [0.23, 2.33, 8.65], [5.95, 7.97, 11.66], [6.11, 2.13, 1.69], [10.67, 8.8, 4.73], [9.46, 5.78, 2.32]], "O": [[3.53, 8.81, 0.27], [7.22, 3.63, 8.15], [9.67, 11.64, 6.07], [11.37, 0.24, 8.05], [9.17, 5.01, 11.6], [11.47, 5.69, 10.64], [5.52, 0.5, 0.14], [2.22, 2.12, 1.36], [7.53, 6.23, 6.61], [5.82, 0.33, 3.17], [4.39, 4.77, 7.06], [3.67, 6.11, 4.8], [1.48, 8.1, 5.47], [7.6, 7.06, 4.01], [8.33, 1.36, 9.09], [4.32, 3.59, 1.06], [2.76, 7.29, 2.44], [0.27, 10.74, 4.26], [11.7, 0.18, 1.8], [9.01, 4.31, 4.22], [0.85, 7.17, 7.9], [9.3, 5.42, 9.02], [11.71, 5.02, 1.47], [11.63, 4.56, 8.0], [7.16, 4.55, 1.41], [6.66, 11.09, 9.75], [10.55, 1.22, 3.97], [1.78, 5.27, 6.3], [7.47, 3.17, 10.88], [9.0, 10.65, 8.43], [8.68, 8.49, 6.05], [4.38, 6.44, 0.53], [8.4, 2.32, 2.49], [6.07, 8.4, 5.78], [5.82, 1.81, 9.43], [6.04, 8.65, 2.5], [4.34, 11.63, 5.33], [3.3, 11.04, 2.95], [8.64, 9.35, 3.28], [8.37, 1.99, 5.19], [2.37, 9.52, 7.61], [1.86, 4.21, 11.5], [4.01, 0.01, 9.72], [8.05, 7.46, 1.41], [10.99, 7.05, 3.33], [10.64, 2.43, 6.43], [1.45, 0.85, 10.25], [6.8, 0.04, 7.25], [2.68, 1.71, 8.09], [3.37, 7.2, 7.17], [2.19, 3.93, 3.33], [3.86, 1.89, 3.53], [1.68, 6.81, 0.16], [10.92, 6.16, 6.13], [6.05, 7.97, 9.32], [3.46, 2.39, 10.63], [11.01, 9.57, 7.05], [6.72, 5.74, 10.73], [6.46, 3.3, 4.02], [1.34, 1.4, 3.76], [10.5, 3.23, 10.25]], "Si": [[7.54, 4.68, 11.59], [3.0, 3.15, 0.28], [0.82, 5.43, 0.14], [2.38, 2.4, 3.0], [2.87, 1.24, 9.62], [4.31, 0.28, 3.73], [7.27, 2.59, 9.37], [7.58, 8.26, 2.77], [3.39, 5.77, 6.32], [8.04, 3.04, 3.9], [10.32, 10.95, 7.44], [10.15, 4.81, 10.24], [1.94, 8.1, 7.03], [0.11, 0.34, 3.38], [9.9, 1.42, 5.44], [0.43, 5.78, 7.12], [7.43, 7.55, 5.63], [7.69, 11.65, 8.56], [5.5, 0.44, 10.29], [3.07, 7.36, 0.83]]}}, "density": {"method": "The volume that VASP's r²SCAN+rVV10 gave after the learned potential's quench.", "known_error": "It was 4% from the measured density (root mean square) in 45 oxide glasses and dense films.", "g_per_cm3": 4.01}, "thermal_conductivity": {"method": "Calculated by the harmonic theory of Allen and Feldman, in r²SCAN+rVV10 without spin, by our plane-wave PAW DFT code. That relaxed the cell's atoms again at its volume, to 0.003 eV/Å, and found its force constants by perturbation theory, at 500 eV and Γ. They were interpolated to 4×4×4 wavevectors, with the long-ranged forces of the Born charges. A mode's diffusivity sums its couplings to the others by the heat flux, and we gave that sum's delta function a Gaussian's standard deviation of 1.2 meV, which is four spacings of the lower half of the modes. The modes have Bose–Einstein statistics, and the structure is frozen at every temperature. Anharmonicity, the long free paths of sound waves, any electrons' heat and a film's interfaces are left out.", "known_error": "It usually reads low, and it failed its check on films. For about 55 bulk oxide glasses at room temperature, it gave a median 0.8 of the measured value, and 0.65 to 1.1 for eight in ten. About a quarter of those were measured as diffusivities, which we multiplied by our own heat capacities. For 19 oxide and nitride films the median was 0.8 too, but that range was 0.5 to 1.6, and it predicted the changes between one laboratory's films no better than assuming none. In–Zn and In–Ga–Zn oxides read 0.45 to 0.75, and no oxide of Hf or Zr could be checked. Other temperatures are nearly unchecked, and the cold values can be much lower still, as Si₃N₄'s was at 100 K.", "at_300_k_w_per_m_k": 0.473, "along_x_y_and_z_at_300_k_w_per_m_k": [0.52, 0.436, 0.462], "by_temperature_w_per_m_k": {"100 K": 0.288, "150 K": 0.36, "200 K": 0.41, "250 K": 0.446, "300 K": 0.473, "400 K": 0.511, "500 K": 0.536, "600 K": 0.552}}, "dielectric_response": {"method": "Perturbation theory in r²SCAN+rVV10 by our DFT code, on a shifted 2×2×2 mesh, with the ions' part from the harmonic modes at Γ. One soft mode can dominate that part in a cell.", "known_error": "These weren't themselves checked against measurements. In 356 oxide cells both constants were a median 2% above those of a method in VASP, whose static constant erred by about 25% against measured oxides. That one was 1.6 to 1.8 times too high for five of nine films with much La or Zr, and only 0.4 to 0.6 of the four highest measured constants, those of Nb₂O₅, SrTa₂O₆, LaLuO₃ and a bismuth borate.", "electronic_dielectric_constant": 2.8, "static_dielectric_constant": 10.2, "mean_born_charges_e": {"Ba": 2.63, "La": 3.87, "O": -1.9, "Si": 3.06}}, "run_times": ["r²SCAN+rVV10 relaxation, perturbation theory with a field and Allen–Feldman sums in our DFT code (98 atoms): 608 s on 16 vCPUs (AMD EPYC)."]}